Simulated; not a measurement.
{"formula": "NbIrP", "space_group": "P-62m", "property": "electric field gradients and quadrupole couplings", "method": {"name": "r²SCAN", "program": "dft", "known_error": "These runs use's own PAW data, which differ from the ground state's."}, "notes": ["The gradients are for atoms at rest. Vzz is the tensor's principal value of largest size. A coupling is the size of eQVzz/h, for the isotope's tabulated quadrupole moment Q (Stone, IAEA, INDC(NDS)-0833, 2021). A site's number counts its element's sites in the structure's order.", "Spin–orbit coupling is left out, which can move the gradients at and beside Ir. In our tests it moved some heavy elements' by next to nothing, and Bi's in Bi₂Se₃ by over half."], "caution": "Some of these results are doubtful; see the notes after them.", "values": {"sites": {"Nb": {"Vzz_1e21_V_per_m2": -9.44, "asymmetry": 0.22, "isotope": "93Nb", "quadrupole_coupling_size_MHz": 73.1, "highest_NQR_line_MHz": 12.1}, "Ir": {"Vzz_1e21_V_per_m2": -14.3, "asymmetry": 0.21, "Vzz_axis": "at right angles to c", "isotope": "191Ir", "quadrupole_coupling_size_MHz": 282, "highest_NQR_line_MHz": 142}, "P1": {"Vzz_1e21_V_per_m2": 5.8, "asymmetry": 0.0}, "P2": {"Vzz_1e21_V_per_m2": 1.42, "asymmetry": 0.0}}}, "structure": {"cell": {"a": 6.224, "c": 3.892}, "sites": [["Nb", "3f", 0.3992, 0, 0], ["Ir", "3g", 0.7323, 0, 0.5], ["P", "1a", 0, 0, 0], ["P", "2d", "1/3", "2/3", 0.5]], "relaxed_in": "r²SCAN", "starting_structure": "a calculated one from the Alexandria database"}, "ground_state": {"method": "r²SCAN", "program": "dft", "energy_above_hull_meV_per_atom": 79, "magnetic_order": "none"}, "notes_on_the_results": {"notes": ["By Löwdin's projections in the DFT code, Ir's d orbitals hold 8.06 electrons, and dxy + dx²−y² − (dxz + dyz)/2 − dz² is 0.00, with z along the axis of Vzz. These counts move charge from anions to cations, so they compare only between sites with like neighbours, and to about 0.03 electron. A positive imbalance makes Vzz more positive, but uneven p orbitals, which aren't counted, often outweigh it.", "The gradient at Ir is less sure than the known error says.", "At Nb, P1 and P2, a coarser mesh of k-points may change the gradient by up to a quarter, or by 0.04 × 10²¹ V/m² where it is small.", "The remaining notes are on the crystal's structure and ground state.", "Another structure of this formula, one built by analogy with a form of NbRhP, in space group Pnma, lies 7 meV per atom below the crystal."]}, "run_times": {"this_property": ["r²SCAN single point with electric field gradients (9 atoms, 3,549 k-points): 1.7 min on 4 vCPUs (Intel Xeon).", "r²SCAN single point with electric field gradients on a coarser k-mesh as a check (9 atoms, 1,600 k-points): 84 s on 4 vCPUs (Intel Xeon).", "r²SCAN single point (9 atoms, 832 k-points): 44 s on 4 vCPUs (Intel Xeon).", "Together these used 15 vCPU-minutes."]}}